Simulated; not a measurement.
{"formula": "Y3Ag4InS8", "space_group": "R-3m", "property": "refractive index and optical absorption", "method": {"name": "r²SCAN+rVV10 by independent particles, moved to HSE06's gap, without excitons, local fields, phonons or spin–orbit coupling", "program": "dft", "known_error": "In our tests on 54 crystals with direct gaps over 1.2 eV, it missed the refractive index measured below the gap by 3% on average, while Abbe numbers were about a quarter too high, and absorption near the edge was often only half the measured."}, "notes": ["The onsets share the error of HSE06's gap. In our tests on 80 compounds of Cu or Ag, HSE06 missed the measured gap by 0.35 eV on average, and was usually too narrow.", "The remaining notes are on the crystal's structure and ground state.", "r²SCAN+rVV10 puts Cu's and Ag's filled d levels too high, so such a compound's gap is typically 0.6 to 1.1 eV too narrow, and can close."], "caution": "Some of these results are doubtful; see the notes after them.", "values": {"refractive_index_at_long_wavelengths": 2.77, "electronic_permittivity": 7.65, "refractive_index_at_589_nm": 2.96, "refractive_index_at_589_nm_by_polarisation": {"across c": 3.01, "along c": 2.85}, "birefringence_at_long_wavelengths": 0.108, "birefringence_at_589_nm": 0.158, "abbe_number": null, "onset_of_direct_absorption_at_1_per_μm_eV": 1.4, "onset_above_band_gap_eV": 0.75, "onset_of_direct_absorption_at_10_per_μm_eV": 2.98, "direct_absorption_at_589_nm_per_μm": 3.7, "efficiency_of_an_ideal_solar_cell_0.5_μm_thick_by_direct_absorption_percent": 12.1}, "structure": {"cell": {"a": 7.877, "c": 18.574}, "sites": [["Ag", "3a", 0, 0, 0], ["Ag", "9e", 0.5, 0, 0], ["Y", "9d", 0.5, 0, 0.5], ["In", "3b", 0, 0, 0.5], ["S", "6c", 0, 0, 0.2466], ["S", "18h", 0.1629, 0.8371, 0.5807]], "relaxed_in": "r²SCAN+rVV10", "starting_structure": "a calculated one from the Alexandria database"}, "ground_state": {"method": "r²SCAN+rVV10", "program": "dft", "energy_above_hull_meV_per_atom": 43, "magnetic_order": "none"}, "notes_on_the_results": {"notes": ["Every transition is moved up by 0.46 eV, which makes the least direct gap 0.78 eV, as in HSE06. The band gap in HSE06 is 0.65 eV, and without phonons nothing is absorbed between the two.", "The transition across r²SCAN+rVV10's least direct gap, at Γ, is forbidden or nearly so: its Kane energy 2|p|²/m is under 0.01 eV. The first transition at that point whose mean Kane energy is 1 eV or more lies 2.02 eV higher.", "Direct absorption that is under 1 per μm, but can still matter in a thick piece, begins at the least direct gap of 0.78 eV.", "The polarisations' onsets lie close together: their spread, from where one reaches 1 per μm to where all do, is 0.01 eV.", "Up to 8 eV, the mean ε₂, smoothed, has peaks of 6.2 at 3.5 eV and 11 at 6.0 eV.", "Light of 589 nm lies above the direct gap, so the index there is the real part of a complex one, which we haven't tested and which can change fast with the wavelength. The mean index rises by 0.1568 from 656 to 486 nm, for an Abbe number of 12.5, which doesn't count, since the crystal absorbs at or near those wavelengths.", "Sunlight (AM1.5G) offers 61.1 mA/cm² above the band gap of 0.65 eV, of which a film 500 nm thick on a mirror, with no reflection at its front, absorbs 35.9 by direct transitions. With only the radiative loss of a perfect absorber with that gap, a film's efficiency would be 12.1%. That is as uncertain as the absorption near the edge.", "The shift exceeds the gap that it corrects, so the strength of the absorption near the edge is uncertain.", "The remaining notes are on the crystal's structure and ground state.", "The crystal's relaxation began in space group C2/m with 16 atoms in the primitive cell, and ended within 0.03 Å of the higher symmetry of space group R-3m."]}, "run_times": {"this_property": ["HSE06 single point with band energies, 2 runs (16 atoms, 48 k-points, bands at 5 k-points): 58 to 71 s each on 16 vCPUs (AMD EPYC).", "HSE06 single point (16 atoms, 48 k-points): 2.5 min on 16 vCPUs (AMD EPYC).", "r²SCAN+rVV10 single point with independent-particle optics, 2 runs (16 atoms, 105 k-points): 23 s (1 k-point for the optics, 35 empty bands) and 4.7 min (79 empty bands) on 16 vCPUs (AMD EPYC).", "Together these used 2.6 vCPU-hours."]}}